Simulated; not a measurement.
{"formula": "Mo2TeSe3", "space_group": "P3m1", "property": "relaxed structure and formation energy", "method": {"name": "r²SCAN+rVV10", "program": "dft", "known_error": "On layered crystals in our tests, it missed measured formation enthalpies by 0.08 eV per atom and volumes by 1.9% on average. Its competing phases and elements may have used any of our builds. Put on one zero, their energies agreed within 0.13 meV per atom in nine of ten, but about one magnetic run in fifty ended in another state."}, "notes": ["A learned potential took the relaxation's first steps, and DFT finished it. No distortion of lower symmetry was looked for, except any that an order of spins or orbitals brings, so the crystal may be unstable against one.", "The values with spin–orbit coupling rest on a further run, with no atom moved. All the others leave it out.", "The hull is built from a list of measured and predicted phases of these elements, in the same method. Most of those were relaxed by a learned potential and then loosely by DFT, which in a few left the potential's cell as it was.", "In our tests the cohesive energies of 22 transition metals missed by 0.4 eV per atom on average, and a compound carries its elements' errors in proportion.", "A label such as Mo1 counts that element's sites, in the structure's order.", "The formation energy is relative to bcc Mo, trigonal Te and trigonal Se.", "Without spin–orbit coupling, a narrow gap in r²SCAN+rVV10 of a compound of Sb, Te, Hg or Tl can be too wide as well as too narrow."], "caution": "Some of these results are doubtful; see the notes after them.", "values": {"formation_energy_eV_per_atom": -0.621, "energy_above_hull_meV_per_atom": 21, "cohesive_energy_eV_per_atom": 4.39, "band_gap_eV": 0.76, "gap_is_direct": false, "least_direct_gap_eV": 1.06, "density_g_per_cm3": 7.06, "volume_Å3_per_atom": 21.8, "magnetic_order": "none", "formation_energy_with_spin_orbit_eV_per_atom": -0.617, "band_gap_with_spin_orbit_eV": 0.73, "least_direct_gap_with_spin_orbit_eV": 0.95, "dimensions_of_bonding": 2, "is_polar": true, "nearest_neighbours_Å": {"Mo–Se": 2.53, "Mo–Te": 2.7}, "neighbours": {"Mo1": "6 Se at 2.54 Å and 6 Mo at 3.36 Å [MoSe₆ trigonal prism]", "Mo2": "3 Se at 2.53 Å, 3 Te at 2.70 Å and 6 Mo at 3.36 Å [MoSe₃Te₃ trigonal prism]", "Te": "3 Mo at 2.70 Å", "Se1": "3 Mo at 2.53 Å", "Se2": "3 Mo at 2.54 Å", "Se3": "3 Mo at 2.54 Å"}, "lowest_mixture_of_other_formulas": [{"formula": "MoSe2", "space_group": "R3m", "share_of_atoms": 0.75, "formation_energy_eV_per_atom": -0.754, "structure_is_from": "the Materials Project"}, {"formula": "MoTe2", "space_group": "P6_3/mmc", "share_of_atoms": 0.25, "formation_energy_eV_per_atom": -0.306, "structure_is_from": "the Materials Project"}], "energy_above_that_mixture_meV_per_atom": 21}, "measured": ["Measured on TeMo2Se3 (alloy, P63/mmc): optical gap 1.42 eV (1 layer, photoluminescence peak)."], "structure": {"cell": {"a": 3.362, "c": 13.361}, "sites": [["Mo", "1a", 0, 0, 0], ["Mo", "1b", "1/3", "2/3", 0.4839], ["Te", "1a", 0, 0, 0.6244], ["Se", "1a", 0, 0, 0.3624], ["Se", "1b", "1/3", "2/3", 0.1228], ["Se", "1b", "1/3", "2/3", 0.8774]], "relaxed_in": "r²SCAN+rVV10", "before_relaxation": {"source": "a calculated one from the Materials Project", "space_group": "P3m1", "cell": {"a": 3.384, "c": 14.59}, "sites": [["Mo", "1a", 0, 0, 0], ["Mo", "1b", "1/3", "2/3", 0.4916], ["Te", "1a", 0, 0, 0.6215], ["Se", "1a", 0, 0, 0.3791], ["Se", "1b", "1/3", "2/3", 0.1136], ["Se", "1b", "1/3", "2/3", 0.8866]]}}, "notes_on_the_results": {"notes": ["Through its 6 Se, Mo1 shares edges with 6 Mo. Through its 3 Te and 3 Se, Mo2 shares edges with 6 Mo.", "The strongest bonds, judged by their lengths, form layers, and the shortest contact between those is Se–Se at 3.74 Å.", "Learned potentials relaxed some other structures of this formula and put them higher, and DFT didn't calculate them, so one may still be lower.", "No moments survive from a start with parallel spins.", "The band gap is indirect, from Γ to K. The least direct gap lies at K."]}, "run_times": {"relaxation_and_ground_state": ["r²SCAN+rVV10 single point, 3 runs (6 atoms): from 7 s (98 k-points, spin-polarised) to 20 s (576 k-points) on 4 vCPUs, summing to 34 s.", "r²SCAN+rVV10 relaxation, 3 runs (6 atoms): from 11 s (363 k-points, 2 steps) to 26 s (98 k-points, 8 steps) on 4 vCPUs (Intel Xeon), summing to 49 s.", "r²SCAN+rVV10 single point with band energies, 2 runs (6 atoms, 225 k-points): 6 s (bands at 6 k-points) and 20 s (bands at 116 k-points) on 4 vCPUs.", "r²SCAN+rVV10+SOC single point with band energies (6 atoms, 144 k-points, bands at 10 k-points): 16 s on 4 vCPUs (Intel Xeon 6975P-C).", "Together these used 8.3 vCPU-minutes."]}}